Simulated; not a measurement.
{"formula": "K3Ag2CdCl9", "space_group": "P-3m1", "property": "Bader charges", "method": {"name": "r²SCAN+rVV10, with Bader's analysis of the density", "program": "our DFT code", "known_error": "In our tests on over 100 crystals, our DFT code's and VASP's mean charges of an element differed by 0.01 e in the median, and by about 0.3 e at most, in perchlorates, where our DFT code's match a calculation with all the electrons."}, "notes": ["Sites are numbered by element in the order of the structure's list, and are given only where an element's atoms differ by 0.05 e or more.", "A Bader charge is not an oxidation state: in a salt it's usually smaller, and in an alloy it also counts how the atoms share the space.", "Our own script averages the atoms' charges, and gives any maximum of the density on a bond between two like atoms of a non-metal or metalloid to those atoms.", "Electrons between the atoms, as in an electride, count as an atom's unless the density has a maximum there."], "caution": "The crystal's structure or ground state is in some doubt; see the notes after the results.", "structure": {"cell": {"a": 7.168, "c": 8.794}, "sites": [["K", "1a", 0, 0, 0], ["K", "2d", "1/3", "2/3", 0.3367], ["Ag", "2d", "1/3", "2/3", 0.8392], ["Cd", "1b", 0, 0, 0.5], ["Cl", "3e", 0.5, 0, 0], ["Cl", "6i", 0.1676, 0.8324, 0.6695]], "relaxed_in": "r²SCAN+rVV10", "starting_structure": "a calculated one from the Alexandria database"}, "values": {"mean_charges_e": {"K": 0.9, "Ag": 0.84, "Cd": 1.21, "Cl": -0.62}, "charges_of_unlike_sites_e": {"Cl1": -0.56, "Cl2": -0.65}, "mean_basin_volumes_Å3": {"K": 23.6, "Ag": 15.3, "Cd": 14.8, "Cl": 30.5}}, "ground_state": {"method": "r²SCAN+rVV10", "program": "our DFT code", "energy_above_hull_meV_per_atom": 46, "magnetic_order": "none"}, "notes_on_the_results": {"notes": ["The remaining notes are on the crystal's structure and ground state.", "The ground state's Fermi level lies about 0.5 eV below a gap of about 2.4 eV, with 2 holes between them for every 15 atoms.", "By the formula's charges, there are holes on its Ag or its anions, which r²SCAN+rVV10 may spread too far. So the real crystal may have moments or a gap, as most other salts with such holes do in our calculations."]}, "run_times": {"this_property": ["Our DFT code, r²SCAN+rVV10 single point with Bader charges (15 atoms, 288 k-points): 17 s on 16 vCPUs (Intel Xeon)."]}}